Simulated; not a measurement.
{"formula": "K3NiCl6", "space_group": "P4/mnc", "property": "orbital make-up of the electronic states", "method": {"name": "r²SCAN+U+rVV10 (U = 2.4 eV on Ni), with Löwdin's projections of the states", "program": "our DFT code", "known_error": "In our tests on eleven compounds of Cr to Ni, VASP's U, which acts on other orbitals than our DFT code's, gave the d states 1 to 9 points more of the valence edge, in one made the lowest empty state another band's, and moved the d states' centre up by up to 0.4 eV and the anion's p down by up to 0.6 in the five where those were compared, while another choice of orbitals often changes a share by 10 to 60% of itself."}, "notes": ["Our DFT code projects the states on free atoms' orbitals, made orthogonal by Löwdin's method, and our own script averages over energy, so counts and shares are approximate.", "A shell's centre is the mean energy of the middle 80% of its filled states, over all its element's atoms, and its marks are the means around their 10% and 90% points. Its count includes its share of the bonds, so a formally empty shell has one too.", "Energies are from the valence-band top, and states are counted down to −12 eV, or −17 for K 3p and Cl 3p. A shell may have gaps between its marks, so its centre is a mean and needn't be a level. Weight in a distant band can pull a mark far out, and the centre too.", "The U lowers the filled states of the shell that it acts on and raises the empty ones, so these figures depend on its size.", "The shares of the highest filled and the lowest empty state are means over any states that are degenerate with them. Those within 0.3 eV can differ, since a flatter band nearby can outweigh that state.", "The rest of the states lies in shells that aren't named, such as most elements' outer s, or in no orbital, as between the atoms. Most metals' empty p shells aren't projected on, so their neighbours' counts and shares take in part of that weight.", "The remaining notes are on the crystal's structure and ground state.", "In our tests on five chlorides and bromides, the gap in r²SCAN with a U was up to 1.5 eV too narrow.", "r²SCAN+U+rVV10 can choose the wrong magnetic order, or give one to a crystal that really has none."], "caution": "The crystal's structure or ground state is in some doubt; see the notes after the results.", "structure": {"cell": {"a": 6.965, "c": 11.001}, "sites": [["K", "2a", 0, 0, 0], ["K", "4d", 0, 0.5, 0.25], ["Ni", "2b", 0, 0, 0.5], ["Cl", "4e", 0, 0, 0.2704], ["Cl", "8h", 0.2033, 0.3782, 0]], "relaxed_in": "r²SCAN+U+rVV10 (U = 2.4 eV on Ni)", "starting_structure": "a calculated one from the Alexandria database"}, "values": {"filled_shells": {"K 3p": {"electrons_per_atom": 6.0, "centre_eV": -11.69, "lower_mark_eV": -11.8, "upper_mark_eV": -11.5}, "Ni 3d": {"electrons_per_atom": 8.2, "centre_eV": -3.37, "lower_mark_eV": -4.7, "upper_mark_eV": -1.4}, "Cl 3p": {"electrons_per_atom": 5.6, "centre_eV": -1.5, "lower_mark_eV": -3.5, "upper_mark_eV": -0.4}}, "shares_within_0.3_eV_of_the_valence_band_top_percent": {"Cl 3p": 94, "Ni 3d": 5, "the rest": 1}, "shares_within_0.3_eV_of_the_conduction_band_bottom_percent": {"Cl 3p": 72, "Ni 3d": 26, "the rest": 3}, "shares_of_the_highest_filled_state_percent": {"Cl 3p": 94, "Ni 3d": 5, "the rest": 1}, "shares_of_the_lowest_empty_state_percent": {"Cl 3p": 68, "Ni 3d": 29, "the rest": 3}, "other_spins_edge_below_the_valence_band_top_eV": 0.17, "other_spins_edge_above_the_conduction_band_bottom_eV": 1.79, "top_and_bottom_have_opposite_spins": false}, "ground_state": {"method": "r²SCAN+U+rVV10", "program": "our DFT code", "energy_above_hull_meV_per_atom": 95, "magnetic_order": "ferromagnetic", "kind_of_order_is_decided_in_this_method": false}, "notes_on_the_results": {"notes": ["The highest energy at which K 3p holds most of the states is −11.44 eV, and the next band begins 6.35 eV above that.", "The remaining notes are on the crystal's structure and ground state.", "The magnetic order is undecided, since the lowest states are too close to rank with confidence.", "The electrons with a U may settle in several states, and this is the lowest that a search found in this cell."]}, "run_times": {"this_property": ["Our DFT code, r²SCAN+U+rVV10 single point with density of states (20 atoms, 75 k-points, 320-point k-mesh for the density of states, spin-polarised): 92 s on 16 vCPUs (Intel Xeon)."]}}